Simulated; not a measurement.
{"material": "amorphous HfMgO₃ on 4H-SiC", "family": "amorphous insulators on GaN and silicon carbide", "design": {"channel": "4H-SiC", "host": "Hf", "guest": "Mg", "share": 0.5, "nitrogen": 0}, "what": "one periodic stack of amorphous HfMgO₃ and 4H-SiC(0001), with two interfaces", "formula": "Hf21Mg21C120H24O75Si120", "method": "Quenched from the melt with the learned potential PET-MAD, and partly relaxed in r²SCAN with the channel's inner planes held. The barriers use this stack's line-up, HSE06 edges for the channel, and dielectric-dependent PBE0 edges for the vibrating glass. The channel is two mirrored halves, whose backs are capped with hydrogen and face each other across a gap.", "check_against_measurements": {"summary": "Barriers for holes were compared with 18 photoemission values from three groups, mostly of simple oxides on GaN. A change of insulator within one group's values was 0.63 eV off, against 1.03 eV for predicting no change, but among the metal oxides alone it was hardly better than predicting no change. Barriers for electrons failed the same check (1.6 eV off, no better than no change), and oxynitrides, the interface's own dipole and the other properties are unchecked.", "properties": {"barrier for holes": {"bar": "missed, with an error in a change of 0.63 eV, where 0.5 was allowed and predicting no change gives 1.03", "least_change_taken_as_resolved": "0.65 eV"}}, "failed": {"barrier for electrons": "an error in a change of 1.63 eV, against a bar of 0.50 and 1.60 for predicting no change"}}, "known_limit": "Against 12 measured cases on GaN and SiC, ten of this method's conduction edges were within about 0.8 eV, as often high as low. MgO's was about 3 eV too low, and that of an oxide of Al and Ti 1.5 eV too high. So a change in the barrier for electrons between insulators was no better than predicting none.", "caveats": ["By our own rule, a cell is partly crystallised if its cations' strongest Bragg peak is over half a perfect crystal's. Glassy ones have 0.15 to 0.4 of it, and some lie between.", "The hybrid's gaps of these glasses can miss those of real films by about 2 eV either way. Silica's is 9.9 eV against a measured 8.9 (Afanas'ev and Stesmans, 2000), and MgO's barriers on GaN are 2.3 eV for holes and 0.1 for electrons, against a measured 1.2 and 2.8 (Supardan and colleagues, 2019)."], "against_photoemission": "This very pair wasn't compared. In the check's Al₂Hf₂O₇ on 4H-SiC, the insulator's conduction edge over the channel's valence edge is 0.24 eV below one group's measured value, and the barrier for holes is 1.01 eV above one group's measured value. In the check's HfO₂ on 4H-SiC, the insulator's conduction edge over the channel's valence edge is 0.23 eV above one group's measured value, and the barrier for holes is 0.57 eV above one group's measured value. This design may miss by another amount.", "quench_ps": 13.8, "partly_crystallised": false, "strongest_bragg_peak_of_the_cations": 0.252, "barriers_ev": {"electrons": 0.669, "holes": 2.363}, "r2scan_gap_at_one_k_point_ev": 2.898, "largest_force_left_ev_angstrom": 0.095, "structure_from_learned_potential": {"lattice_angstrom": [[9.228, 5.328, 0.0], [-9.228, 5.328, 0.0], [0.0, 0.0, 43.606]], "sites_fractional": [["Si", 0.9976, 0.5017, 0.6274], ["Si", 0.1694, 0.8374, 0.6289], ["Si", 0.0009, 0.0009, 0.6285], ["Si", 0.1691, 0.3337, 0.6278], ["Si", 0.3329, 0.667, 0.6299], ["Si", 0.3344, 0.1686, 0.6273], ["Si", 0.5022, 0.5023, 0.6279], ["Si", 0.669, 0.8344, 0.6307], ["Si", 0.5024, 0.0042, 0.6304], ["Si", 0.6671, 0.3369, 0.6297], ["Si", 0.8343, 0.6696, 0.6282], ["Si", 0.8338, 0.1666, 0.63], ["C", 0.168, 0.6685, 0.6145], ["C", 0.3367, 0.0024, 0.6144], ["C", 0.1667, 0.1671, 0.6137], ["C", 0.3348, 0.5023, 0.6143], ["C", 0.5012, 0.8348, 0.6164], ["C", 0.5008, 0.3359, 0.6138], ["C", 0.6674, 0.6695, 0.6146], ["C", 0.8327, 0.0003, 0.6149], ["C", 0.6687, 0.1687, 0.6152], ["C", 0.8326, 0.5025, 0.6139], ["C", 0.0015, 0.8351, 0.6141], ["C", 0.0003, 0.3334, 0.615], ["Si", 0.1671, 0.6672, 0.5709], ["Si", 0.3342, 0.0003, 0.5709], ["Si", 0.1664, 0.1666, 0.5705], ["Si", 0.3336, 0.5006, 0.5707], ["Si", 0.5003, 0.8337, 0.5717], ["Si", 0.5003, 0.3338, 0.5707], ["Si", 0.6668, 0.6674, 0.5709], ["Si", 0.8326, 0.9998, 0.5712], ["Si", 0.6669, 0.1668, 0.5714], ["Si", 0.833, 0.5004, 0.5707], ["Si", 0.0002, 0.8335, 0.5708], ["Si", 0.9996, 0.3328, 0.571], ["C", 0.1667, 0.5, 0.5564], ["C", 0.3333, 0.8333, 0.5564], ["C", 0.1667, 1.0, 0.5564], ["C", 0.3333, 0.3333, 0.5564], ["C", 0.5, 0.6667, 0.5564], ["C", 0.5, 0.1667, 0.5564], ["C", 0.6667, 0.5, 0.5564], ["C", 0.8333, 0.8333, 0.5564], ["C", 0.6667, 1.0, 0.5564], ["C", 0.8333, 0.3333, 0.5564], ["C", 0.0, 0.6667, 0.5564], ["C", 0.0, 0.1667, 0.5564], ["Si", 0.1667, 0.5, 0.513], ["Si", 0.3333, 0.8333, 0.513], ["Si", 0.1667, 1.0, 0.513], ["Si", 0.3333, 0.3333, 0.513], ["Si", 0.5, 0.6667, 0.513], ["Si", 0.5, 0.1667, 0.513], ["Si", 0.6667, 0.5, 0.513], ["Si", 0.8333, 0.8333, 0.513], ["Si", 0.6667, 1.0, 0.513], ["Si", 0.8333, 0.3333, 0.513], ["Si", 0.0, 0.6667, 0.513], ["Si", 0.0, 0.1667, 0.513], ["C", 0.1667, 0.6667, 0.4985], ["C", 0.3333, 0.0, 0.4985], ["C", 0.1667, 0.1667, 0.4985], ["C", 0.3333, 0.5, 0.4985], ["C", 0.5, 0.8333, 0.4985], ["C", 0.5, 0.3333, 0.4985], ["C", 0.6667, 0.6667, 0.4985], ["C", 0.8333, 0.0, 0.4985], ["C", 0.6667, 0.1667, 0.4985], ["C", 0.8333, 0.5, 0.4985], ["C", 0.0, 0.8333, 0.4985], ["C", 0.0, 0.3333, 0.4985], ["Si", 0.1667, 0.6667, 0.4552], ["Si", 0.3333, 0.0, 0.4552], ["Si", 0.1667, 0.1667, 0.4552], ["Si", 0.3333, 0.5, 0.4552], ["Si", 0.5, 0.8333, 0.4552], ["Si", 0.5, 0.3333, 0.4552], ["Si", 0.6667, 0.6667, 0.4552], ["Si", 0.8333, 0.0, 0.4552], ["Si", 0.6667, 0.1667, 0.4552], ["Si", 0.8333, 0.5, 0.4552], ["Si", 0.0, 0.8333, 0.4552], ["Si", 0.0, 0.3333, 0.4552], ["C", 1.0, 0.5, 0.4409], ["C", 0.1667, 0.8333, 0.4409], ["C", 0.0, 0.0, 0.4409], ["C", 0.1667, 0.3333, 0.4409], ["C", 0.3333, 0.6667, 0.4409], ["C", 0.3333, 0.1667, 0.4409], ["C", 0.5, 0.5, 0.4409], ["C", 0.6667, 0.8333, 0.4409], ["C", 0.5, 1.0, 0.4409], ["C", 0.6667, 0.3333, 0.4409], ["C", 0.8333, 0.6667, 0.4409], ["C", 0.8333, 0.1667, 0.4409], ["Si", 1.0, 0.5, 0.3975], ["Si", 0.1667, 0.8333, 0.3975], ["Si", 0.0, 0.0, 0.3975], ["Si", 0.1667, 0.3333, 0.3975], ["Si", 0.3333, 0.6667, 0.3975], ["Si", 0.3333, 0.1667, 0.3975], ["Si", 0.5, 0.5, 0.3975], ["Si", 0.6667, 0.8333, 0.3975], ["Si", 0.5, 1.0, 0.3975], ["Si", 0.6667, 0.3333, 0.3975], ["Si", 0.8333, 0.6667, 0.3975], ["Si", 0.8333, 0.1667, 0.3975], ["C", 0.1667, 0.6667, 0.383], ["C", 0.3333, 0.0, 0.383], ["C", 0.1667, 0.1667, 0.383], ["C", 0.3333, 0.5, 0.383], ["C", 0.5, 0.8333, 0.383], ["C", 0.5, 0.3333, 0.383], ["C", 0.6667, 0.6667, 0.383], ["C", 0.8333, 0.0, 0.383], ["C", 0.6667, 0.1667, 0.383], ["C", 0.8333, 0.5, 0.383], ["C", 0.0, 0.8333, 0.383], ["C", 0.0, 0.3333, 0.383], ["H", 0.1667, 0.6667, 0.3585], ["H", 0.3333, 0.0, 0.3585], ["H", 0.1667, 0.1667, 0.3585], ["H", 0.3333, 0.5, 0.3585], ["H", 0.5, 0.8333, 0.3585], ["H", 0.5, 0.3333, 0.3585], ["H", 0.6667, 0.6667, 0.3585], ["H", 0.8333, 0.0, 0.3585], ["H", 0.6667, 0.1667, 0.3585], ["H", 0.8333, 0.5, 0.3585], ["H", 0.0, 0.8333, 0.3585], ["H", 0.0, 0.3333, 0.3585], ["Si", 0.9975, 0.4994, 0.0009], ["Si", 0.1645, 0.8326, 1.0], ["Si", 0.9993, 0.9988, 0.0007], ["Si", 0.1682, 0.334, 0.9996], ["Si", 0.33, 0.6672, 0.9989], ["Si", 0.3347, 0.166, 0.9999], ["Si", 0.4961, 0.4976, 0.9985], ["Si", 0.6641, 0.8325, 0.0001], ["Si", 0.5008, 0.9992, 0.9995], ["Si", 0.666, 0.3336, 0.0014], ["Si", 0.8315, 0.6621, 0.9987], ["Si", 0.8333, 0.1647, 0.0007], ["C", 0.1641, 0.6661, 0.0142], ["C", 0.3333, 0.9992, 0.0138], ["C", 0.1679, 0.1667, 0.0139], ["C", 0.3323, 0.5012, 0.0138], ["C", 0.4977, 0.8323, 0.0142], ["C", 0.4987, 0.3327, 0.0144], ["C", 0.6651, 0.6645, 0.0128], ["C", 0.8324, 0.9983, 0.0148], ["C", 0.6662, 0.1659, 0.0143], ["C", 0.832, 0.4987, 0.0151], ["C", 0.9973, 0.8307, 0.0141], ["C", 0.0006, 0.3332, 0.014], ["Si", 0.1664, 0.6666, 0.0577], ["Si", 0.3334, 0.9999, 0.0575], ["Si", 0.1672, 0.1669, 0.0576], ["Si", 0.3333, 0.5005, 0.0573], ["Si", 0.4994, 0.8331, 0.0575], ["Si", 0.4995, 0.3333, 0.0578], ["Si", 0.6663, 0.6661, 0.057], ["Si", 0.8331, 0.9995, 0.0579], ["Si", 0.6665, 0.1663, 0.0578], ["Si", 0.8332, 0.5, 0.0581], ["Si", 0.9992, 0.8325, 0.0576], ["Si", 0.0004, 0.3335, 0.0577], ["C", 0.1667, 0.5, 0.0721], ["C", 0.3333, 0.8333, 0.0721], ["C", 0.1667, 1.0, 0.0721], ["C", 0.3333, 0.3333, 0.0721], ["C", 0.5, 0.6667, 0.0721], ["C", 0.5, 0.1667, 0.0721], ["C", 0.6667, 0.5, 0.0721], ["C", 0.8333, 0.8333, 0.0721], ["C", 0.6667, 1.0, 0.0721], ["C", 0.8333, 0.3333, 0.0721], ["C", 0.0, 0.6667, 0.0721], ["C", 0.0, 0.1667, 0.0721], ["Si", 0.1667, 0.5, 0.1155], ["Si", 0.3333, 0.8333, 0.1155], ["Si", 0.1667, 1.0, 0.1155], ["Si", 0.3333, 0.3333, 0.1155], ["Si", 0.5, 0.6667, 0.1155], ["Si", 0.5, 0.1667, 0.1155], ["Si", 0.6667, 0.5, 0.1155], ["Si", 0.8333, 0.8333, 0.1155], ["Si", 0.6667, 1.0, 0.1155], ["Si", 0.8333, 0.3333, 0.1155], ["Si", 0.0, 0.6667, 0.1155], ["Si", 0.0, 0.1667, 0.1155], ["C", 0.1667, 0.6667, 0.1299], ["C", 0.3333, 0.0, 0.1299], ["C", 0.1667, 0.1667, 0.1299], ["C", 0.3333, 0.5, 0.1299], ["C", 0.5, 0.8333, 0.1299], ["C", 0.5, 0.3333, 0.1299], ["C", 0.6667, 0.6667, 0.1299], ["C", 0.8333, 0.0, 0.1299], ["C", 0.6667, 0.1667, 0.1299], ["C", 0.8333, 0.5, 0.1299], ["C", 0.0, 0.8333, 0.1299], ["C", 0.0, 0.3333, 0.1299], ["Si", 0.1667, 0.6667, 0.1732], ["Si", 0.3333, 0.0, 0.1732], ["Si", 0.1667, 0.1667, 0.1732], ["Si", 0.3333, 0.5, 0.1732], ["Si", 0.5, 0.8333, 0.1732], ["Si", 0.5, 0.3333, 0.1732], ["Si", 0.6667, 0.6667, 0.1732], ["Si", 0.8333, 0.0, 0.1732], ["Si", 0.6667, 0.1667, 0.1732], ["Si", 0.8333, 0.5, 0.1732], ["Si", 0.0, 0.8333, 0.1732], ["Si", 0.0, 0.3333, 0.1732], ["C", 1.0, 0.5, 0.1875], ["C", 0.1667, 0.8333, 0.1875], ["C", 0.0, 0.0, 0.1875], ["C", 0.1667, 0.3333, 0.1875], ["C", 0.3333, 0.6667, 0.1875], ["C", 0.3333, 0.1667, 0.1875], ["C", 0.5, 0.5, 0.1875], ["C", 0.6667, 0.8333, 0.1875], ["C", 0.5, 1.0, 0.1875], ["C", 0.6667, 0.3333, 0.1875], ["C", 0.8333, 0.6667, 0.1875], ["C", 0.8333, 0.1667, 0.1875], ["Si", 1.0, 0.5, 0.231], ["Si", 0.1667, 0.8333, 0.231], ["Si", 0.0, 0.0, 0.231], ["Si", 0.1667, 0.3333, 0.231], ["Si", 0.3333, 0.6667, 0.231], ["Si", 0.3333, 0.1667, 0.231], ["Si", 0.5, 0.5, 0.231], ["Si", 0.6667, 0.8333, 0.231], ["Si", 0.5, 1.0, 0.231], ["Si", 0.6667, 0.3333, 0.231], ["Si", 0.8333, 0.6667, 0.231], ["Si", 0.8333, 0.1667, 0.231], ["C", 0.1667, 0.6667, 0.2454], ["C", 0.3333, 0.0, 0.2454], ["C", 0.1667, 0.1667, 0.2454], ["C", 0.3333, 0.5, 0.2454], ["C", 0.5, 0.8333, 0.2454], ["C", 0.5, 0.3333, 0.2454], ["C", 0.6667, 0.6667, 0.2454], ["C", 0.8333, 0.0, 0.2454], ["C", 0.6667, 0.1667, 0.2454], ["C", 0.8333, 0.5, 0.2454], ["C", 0.0, 0.8333, 0.2454], ["C", 0.0, 0.3333, 0.2454], ["H", 0.1667, 0.6667, 0.27], ["H", 0.3333, 0.0, 0.27], ["H", 0.1667, 0.1667, 0.27], ["H", 0.3333, 0.5, 0.27], ["H", 0.5, 0.8333, 0.27], ["H", 0.5, 0.3333, 0.27], ["H", 0.6667, 0.6667, 0.27], ["H", 0.8333, 0.0, 0.27], ["H", 0.6667, 0.1667, 0.27], ["H", 0.8333, 0.5, 0.27], ["H", 0.0, 0.8333, 0.27], ["H", 0.0, 0.3333, 0.27], ["O", 0.172, 0.8464, 0.666], ["Mg", 0.6764, 0.1934, 0.6899], ["O", 0.5076, 0.0067, 0.9614], ["O", 0.8908, 0.6882, 0.832], ["O", 0.6592, 0.2714, 0.7314], ["O", 0.6923, 0.4871, 0.7796], ["O", 0.3083, 0.7276, 0.9], ["O", 0.9967, 0.5048, 0.665], ["O", 0.2504, 0.4237, 0.7204], ["O", 0.3398, 0.9986, 0.9114], ["O", 0.3023, 0.6424, 0.7656], ["O", 0.9035, 0.8831, 0.9131], ["O", 0.4691, 0.1046, 0.8521], ["Hf", 0.8222, 0.4875, 0.9322], ["O", 0.9493, 0.1372, 0.786], ["Mg", 0.3139, 0.095, 0.8196], ["O", 0.4856, 0.1657, 0.7884], ["O", 0.6728, 0.8313, 0.6697], ["Hf", 0.9808, 0.0055, 0.813], ["O", 0.5435, 0.7158, 0.7251], ["O", 0.1703, 0.3331, 0.9615], ["Mg", 0.1624, 0.6771, 0.9347], ["O", 0.1787, 0.1452, 0.91], ["O", 0.6648, 0.3377, 0.6663], ["Mg", 0.9319, 0.774, 0.7516], ["Mg", 0.2383, 0.3623, 0.8155], ["Hf", 0.6771, 0.6409, 0.6996], ["Mg", 0.5743, 0.0436, 0.8219], ["O", 0.8316, 0.6749, 0.666], ["O", 0.1785, 0.913, 0.8472], ["O", 0.7096, 0.0191, 0.7268], ["Hf", 0.6854, 0.6219, 0.8121], ["Hf", 0.9037, 0.274, 0.818], ["O", 0.4831, 0.3146, 0.9076], ["Hf", 0.6752, 0.855, 0.7573], ["O", 0.9805, 0.382, 0.7292], ["O", 0.4788, 0.8582, 0.8456], ["Mg", 0.6497, 0.3314, 0.81], ["O", 0.3466, 0.5451, 0.8386], ["Hf", 0.8769, 0.0258, 0.698], ["O", 0.342, 0.1669, 0.9612], ["Mg", 0.4101, 0.5409, 0.7508], ["O", 0.8424, 0.1631, 0.9633], ["Hf", 0.3325, 0.9006, 0.8708], ["O", 0.6598, 0.8438, 0.9627], ["O", 0.171, 0.1703, 0.8327], ["Mg", 0.6194, 0.3308, 0.872], ["Hf", 0.2355, 0.7823, 0.749], ["O", 0.9956, 0.0053, 0.6659], ["Mg", 0.6832, 0.901, 0.8622], ["O", 0.2948, 0.8465, 0.7952], ["Hf", 0.5127, 0.1658, 0.9324], ["O", 0.3223, 0.6778, 0.9616], ["O", 0.5067, 0.5036, 0.6666], ["Mg", 0.572, 0.0796, 0.7545], ["O", 0.8189, 0.8232, 0.786], ["O", 0.1428, 0.654, 0.7139], ["O", 0.3221, 0.4631, 0.897], ["O", 0.7914, 0.2986, 0.7844], ["Hf", 0.8181, 0.9948, 0.9327], ["O", 0.9917, 0.4964, 0.9624], ["O", 0.9341, 0.1759, 0.9072], ["O", 0.1209, 0.8789, 0.7294], ["Mg", 0.484, 0.8172, 0.9354], ["Hf", 0.3891, 0.7188, 0.8078], ["O", 0.831, 0.1583, 0.6688], ["Hf", 0.1433, 0.4956, 0.6924], ["O", 0.3311, 0.1717, 0.6649], ["O", 0.4761, 0.4782, 0.9616], ["O", 0.2848, 0.3293, 0.7729], ["O", 0.328, 0.6593, 0.6684], ["Hf", 0.8831, 0.7528, 0.8772], ["O", 0.1596, 0.8337, 0.9622], ["Mg", 0.064, 0.155, 0.8751], ["O", 0.0573, 0.7696, 0.903], ["Hf", 0.093, 0.7539, 0.8145], ["O", 0.7725, 0.0749, 0.8354], ["O", 0.8317, 0.6004, 0.7223], ["O", 0.0112, 0.6531, 0.773], ["O", 0.4104, 0.9287, 0.7264], ["Mg", 0.3134, 0.0057, 0.6938], ["Hf", 0.3509, 0.3314, 0.6943], ["Mg", 0.4962, 0.8389, 0.6942], ["O", 0.539, 0.6603, 0.7887], ["O", 0.6657, 0.336, 0.9631], ["Hf", 0.1172, 0.9518, 0.9294], ["O", 0.7788, 0.331, 0.8452], ["Hf", 0.8389, 0.4421, 0.7488], ["O", 0.708, 0.2755, 0.9096], ["Mg", 0.866, 0.2871, 0.8829], ["O", 0.5046, 0.0084, 0.6688], ["O", 0.0206, 0.4783, 0.9065], ["Mg", 0.501, 0.306, 0.7528], ["Mg", 0.0053, 0.3288, 0.9404], ["O", 0.568, 0.4315, 0.8376], ["O", 0.3431, 0.1785, 0.7231], ["O", 0.5708, 0.9264, 0.7846], ["Mg", 0.0086, 0.7059, 0.6912], ["O", 0.0401, 0.1302, 0.7281], ["O", 0.9198, 0.9513, 0.8566], ["Mg", 0.4867, 0.5215, 0.8667], ["O", 0.1855, 0.666, 0.8412], ["O", 0.1827, 0.3423, 0.6659], ["Hf", 0.3311, 0.3376, 0.9307], ["O", 0.1148, 0.9575, 0.7898], ["Mg", 0.1724, 0.0666, 0.7476], ["Hf", 0.1983, 0.5354, 0.8746], ["O", 0.6455, 0.9242, 0.9058], ["O", 0.0933, 0.4067, 0.7959], ["O", 0.0476, 0.3342, 0.8564], ["O", 0.7622, 0.5516, 0.8951], ["O", 0.9997, 0.9977, 0.9631], ["O", 0.8195, 0.8386, 0.7234], ["Hf", 0.0918, 0.308, 0.756], ["O", 0.8313, 0.638, 0.9614], ["O", 0.6669, 0.7056, 0.8561], ["O", 0.5217, 0.4632, 0.7238]]}, "structure_after_r2scan": {"lattice_angstrom": [[9.228, 5.328, 0.0], [-9.228, 5.328, 0.0], [0.0, 0.0, 43.606]], "sites_fractional": [["Si", 0.9971, 0.5012, 0.6272], ["Si", 0.1688, 0.8366, 0.6285], ["Si", 0.0004, 0.0003, 0.6285], ["Si", 0.169, 0.333, 0.6275], ["Si", 0.3318, 0.6656, 0.6296], ["Si", 0.334, 0.168, 0.6272], ["Si", 0.5018, 0.5013, 0.6277], ["Si", 0.6685, 0.8339, 0.6305], ["Si", 0.5013, 0.0031, 0.6301], ["Si", 0.6666, 0.3354, 0.6296], ["Si", 0.8338, 0.6687, 0.6282], ["Si", 0.8332, 0.166, 0.6297], ["C", 0.1673, 0.6677, 0.6143], ["C", 0.3361, 0.002, 0.6142], ["C", 0.1663, 0.1663, 0.6137], ["C", 0.3347, 0.5015, 0.6141], ["C", 0.5005, 0.8339, 0.6163], ["C", 0.5005, 0.3351, 0.6138], ["C", 0.667, 0.6688, 0.6145], ["C", 0.8326, 0.9999, 0.6148], ["C", 0.6681, 0.1676, 0.615], ["C", 0.832, 0.5017, 0.6138], ["C", 0.0008, 0.8345, 0.6141], ["C", 0.0, 0.333, 0.6149], ["Si", 0.167, 0.667, 0.5709], ["Si", 0.3342, 0.0003, 0.5709], ["Si", 0.1663, 0.1663, 0.5705], ["Si", 0.3336, 0.5004, 0.5708], ["Si", 0.5002, 0.8335, 0.5717], ["Si", 0.5003, 0.3337, 0.5707], ["Si", 0.6667, 0.6673, 0.5709], ["Si", 0.8326, 0.9997, 0.5712], ["Si", 0.6668, 0.1666, 0.5714], ["Si", 0.8328, 0.5003, 0.5708], ["Si", 0.0001, 0.8334, 0.5709], ["Si", 0.9995, 0.3327, 0.571], ["C", 0.1667, 0.5, 0.5564], ["C", 0.3333, 0.8333, 0.5564], ["C", 0.1667, 1.0, 0.5564], ["C", 0.3333, 0.3333, 0.5564], ["C", 0.5, 0.6667, 0.5564], ["C", 0.5, 0.1667, 0.5564], ["C", 0.6667, 0.5, 0.5564], ["C", 0.8333, 0.8333, 0.5564], ["C", 0.6667, 1.0, 0.5564], ["C", 0.8333, 0.3333, 0.5564], ["C", 0.0, 0.6667, 0.5564], ["C", 0.0, 0.1667, 0.5564], ["Si", 0.1667, 0.5, 0.513], ["Si", 0.3333, 0.8333, 0.513], ["Si", 0.1667, 1.0, 0.513], ["Si", 0.3333, 0.3333, 0.513], ["Si", 0.5, 0.6667, 0.513], ["Si", 0.5, 0.1667, 0.513], ["Si", 0.6667, 0.5, 0.513], ["Si", 0.8333, 0.8333, 0.513], ["Si", 0.6667, 1.0, 0.513], ["Si", 0.8333, 0.3333, 0.513], ["Si", 0.0, 0.6667, 0.513], ["Si", 0.0, 0.1667, 0.513], ["C", 0.1667, 0.6667, 0.4985], ["C", 0.3333, 0.0, 0.4985], ["C", 0.1667, 0.1667, 0.4985], ["C", 0.3333, 0.5, 0.4985], ["C", 0.5, 0.8333, 0.4985], ["C", 0.5, 0.3333, 0.4985], ["C", 0.6667, 0.6667, 0.4985], ["C", 0.8333, 0.0, 0.4985], ["C", 0.6667, 0.1667, 0.4985], ["C", 0.8333, 0.5, 0.4985], ["C", 0.0, 0.8333, 0.4985], ["C", 0.0, 0.3333, 0.4985], ["Si", 0.1667, 0.6667, 0.4552], ["Si", 0.3333, 0.0, 0.4552], ["Si", 0.1667, 0.1667, 0.4552], ["Si", 0.3333, 0.5, 0.4552], ["Si", 0.5, 0.8333, 0.4552], ["Si", 0.5, 0.3333, 0.4552], ["Si", 0.6667, 0.6667, 0.4552], ["Si", 0.8333, 0.0, 0.4552], ["Si", 0.6667, 0.1667, 0.4552], ["Si", 0.8333, 0.5, 0.4552], ["Si", 0.0, 0.8333, 0.4552], ["Si", 0.0, 0.3333, 0.4552], ["C", 1.0, 0.5, 0.4409], ["C", 0.1667, 0.8333, 0.4409], ["C", 0.0, 0.0, 0.4409], ["C", 0.1667, 0.3333, 0.4409], ["C", 0.3333, 0.6667, 0.4409], ["C", 0.3333, 0.1667, 0.4409], ["C", 0.5, 0.5, 0.4409], ["C", 0.6667, 0.8333, 0.4409], ["C", 0.5, 1.0, 0.4409], ["C", 0.6667, 0.3333, 0.4409], ["C", 0.8333, 0.6667, 0.4409], ["C", 0.8333, 0.1667, 0.4409], ["Si", 1.0, 0.5, 0.3975], ["Si", 0.1667, 0.8333, 0.3975], ["Si", 0.0, 0.0, 0.3975], ["Si", 0.1667, 0.3333, 0.3975], ["Si", 0.3333, 0.6667, 0.3975], ["Si", 0.3333, 0.1667, 0.3975], ["Si", 0.5, 0.5, 0.3975], ["Si", 0.6667, 0.8333, 0.3975], ["Si", 0.5, 1.0, 0.3975], ["Si", 0.6667, 0.3333, 0.3975], ["Si", 0.8333, 0.6667, 0.3975], ["Si", 0.8333, 0.1667, 0.3975], ["C", 0.1667, 0.6667, 0.383], ["C", 0.3333, 0.0, 0.383], ["C", 0.1667, 0.1667, 0.383], ["C", 0.3333, 0.5, 0.383], ["C", 0.5, 0.8333, 0.383], ["C", 0.5, 0.3333, 0.383], ["C", 0.6667, 0.6667, 0.383], ["C", 0.8333, 0.0, 0.383], ["C", 0.6667, 0.1667, 0.383], ["C", 0.8333, 0.5, 0.383], ["C", 0.0, 0.8333, 0.383], ["C", 0.0, 0.3333, 0.383], ["H", 0.1667, 0.6667, 0.3585], ["H", 0.3333, 0.0, 0.3585], ["H", 0.1667, 0.1667, 0.3585], ["H", 0.3333, 0.5, 0.3585], ["H", 0.5, 0.8333, 0.3585], ["H", 0.5, 0.3333, 0.3585], ["H", 0.6667, 0.6667, 0.3585], ["H", 0.8333, 0.0, 0.3585], ["H", 0.6667, 0.1667, 0.3585], ["H", 0.8333, 0.5, 0.3585], ["H", 0.0, 0.8333, 0.3585], ["H", 0.0, 0.3333, 0.3585], ["Si", 0.9976, 0.498, 0.0012], ["Si", 0.1641, 0.8317, 0.9993], ["Si", 0.9996, 0.9986, 0.0004], ["Si", 0.1681, 0.3337, 0.9995], ["Si", 0.3316, 0.6667, 0.9993], ["Si", 0.3342, 0.1659, 0.9997], ["Si", 0.4965, 0.4975, 0.9986], ["Si", 0.6647, 0.832, 0.0001], ["Si", 0.5009, 0.999, 0.9994], ["Si", 0.6662, 0.3329, 0.0013], ["Si", 0.8321, 0.661, 0.9982], ["Si", 0.8333, 0.1641, 0.0007], ["C", 0.1647, 0.6659, 0.014], ["C", 0.3328, 0.9984, 0.0134], ["C", 0.1678, 0.1665, 0.0138], ["C", 0.3325, 0.5004, 0.014], ["C", 0.4986, 0.8325, 0.0142], ["C", 0.499, 0.3324, 0.0142], ["C", 0.6659, 0.6642, 0.0126], ["C", 0.8328, 0.9978, 0.0147], ["C", 0.6664, 0.1656, 0.0142], ["C", 0.8321, 0.498, 0.015], ["C", 0.9976, 0.8303, 0.0136], ["C", 0.0006, 0.3322, 0.0142], ["Si", 0.1664, 0.6667, 0.0575], ["Si", 0.3331, 0.9996, 0.0573], ["Si", 0.1672, 0.1668, 0.0575], ["Si", 0.3332, 0.5002, 0.0573], ["Si", 0.4995, 0.8331, 0.0575], ["Si", 0.4995, 0.3332, 0.0576], ["Si", 0.6666, 0.666, 0.0569], ["Si", 0.8332, 0.9994, 0.0578], ["Si", 0.6665, 0.1662, 0.0577], ["Si", 0.8331, 0.4999, 0.058], ["Si", 0.9991, 0.8322, 0.0573], ["Si", 0.0004, 0.3332, 0.0577], ["C", 0.1667, 0.5, 0.0721], ["C", 0.3333, 0.8333, 0.0721], ["C", 0.1667, 1.0, 0.0721], ["C", 0.3333, 0.3333, 0.0721], ["C", 0.5, 0.6667, 0.0721], ["C", 0.5, 0.1667, 0.0721], ["C", 0.6667, 0.5, 0.0721], ["C", 0.8333, 0.8333, 0.0721], ["C", 0.6667, 1.0, 0.0721], ["C", 0.8333, 0.3333, 0.0721], ["C", 0.0, 0.6667, 0.0721], ["C", 0.0, 0.1667, 0.0721], ["Si", 0.1667, 0.5, 0.1155], ["Si", 0.3333, 0.8333, 0.1155], ["Si", 0.1667, 1.0, 0.1155], ["Si", 0.3333, 0.3333, 0.1155], ["Si", 0.5, 0.6667, 0.1155], ["Si", 0.5, 0.1667, 0.1155], ["Si", 0.6667, 0.5, 0.1155], ["Si", 0.8333, 0.8333, 0.1155], ["Si", 0.6667, 1.0, 0.1155], ["Si", 0.8333, 0.3333, 0.1155], ["Si", 0.0, 0.6667, 0.1155], ["Si", 0.0, 0.1667, 0.1155], ["C", 0.1667, 0.6667, 0.1299], ["C", 0.3333, 0.0, 0.1299], ["C", 0.1667, 0.1667, 0.1299], ["C", 0.3333, 0.5, 0.1299], ["C", 0.5, 0.8333, 0.1299], ["C", 0.5, 0.3333, 0.1299], ["C", 0.6667, 0.6667, 0.1299], ["C", 0.8333, 0.0, 0.1299], ["C", 0.6667, 0.1667, 0.1299], ["C", 0.8333, 0.5, 0.1299], ["C", 0.0, 0.8333, 0.1299], ["C", 0.0, 0.3333, 0.1299], ["Si", 0.1667, 0.6667, 0.1732], ["Si", 0.3333, 0.0, 0.1732], ["Si", 0.1667, 0.1667, 0.1732], ["Si", 0.3333, 0.5, 0.1732], ["Si", 0.5, 0.8333, 0.1732], ["Si", 0.5, 0.3333, 0.1732], ["Si", 0.6667, 0.6667, 0.1732], ["Si", 0.8333, 0.0, 0.1732], ["Si", 0.6667, 0.1667, 0.1732], ["Si", 0.8333, 0.5, 0.1732], ["Si", 0.0, 0.8333, 0.1732], ["Si", 0.0, 0.3333, 0.1732], ["C", 1.0, 0.5, 0.1875], ["C", 0.1667, 0.8333, 0.1875], ["C", 0.0, 0.0, 0.1875], ["C", 0.1667, 0.3333, 0.1875], ["C", 0.3333, 0.6667, 0.1875], ["C", 0.3333, 0.1667, 0.1875], ["C", 0.5, 0.5, 0.1875], ["C", 0.6667, 0.8333, 0.1875], ["C", 0.5, 1.0, 0.1875], ["C", 0.6667, 0.3333, 0.1875], ["C", 0.8333, 0.6667, 0.1875], ["C", 0.8333, 0.1667, 0.1875], ["Si", 1.0, 0.5, 0.231], ["Si", 0.1667, 0.8333, 0.231], ["Si", 0.0, 0.0, 0.231], ["Si", 0.1667, 0.3333, 0.231], ["Si", 0.3333, 0.6667, 0.231], ["Si", 0.3333, 0.1667, 0.231], ["Si", 0.5, 0.5, 0.231], ["Si", 0.6667, 0.8333, 0.231], ["Si", 0.5, 1.0, 0.231], ["Si", 0.6667, 0.3333, 0.231], ["Si", 0.8333, 0.6667, 0.231], ["Si", 0.8333, 0.1667, 0.231], ["C", 0.1667, 0.6667, 0.2454], ["C", 0.3333, 0.0, 0.2454], ["C", 0.1667, 0.1667, 0.2454], ["C", 0.3333, 0.5, 0.2454], ["C", 0.5, 0.8333, 0.2454], ["C", 0.5, 0.3333, 0.2454], ["C", 0.6667, 0.6667, 0.2454], ["C", 0.8333, 0.0, 0.2454], ["C", 0.6667, 0.1667, 0.2454], ["C", 0.8333, 0.5, 0.2454], ["C", 0.0, 0.8333, 0.2454], ["C", 0.0, 0.3333, 0.2454], ["H", 0.1667, 0.6667, 0.27], ["H", 0.3333, 0.0, 0.27], ["H", 0.1667, 0.1667, 0.27], ["H", 0.3333, 0.5, 0.27], ["H", 0.5, 0.8333, 0.27], ["H", 0.5, 0.3333, 0.27], ["H", 0.6667, 0.6667, 0.27], ["H", 0.8333, 0.0, 0.27], ["H", 0.6667, 0.1667, 0.27], ["H", 0.8333, 0.5, 0.27], ["H", 0.0, 0.8333, 0.27], ["H", 0.0, 0.3333, 0.27], ["O", 0.1726, 0.8455, 0.6655], ["Mg", 0.6742, 0.1907, 0.6901], ["O", 0.5071, 0.0069, 0.9613], ["O", 0.893, 0.7011, 0.8306], ["O", 0.6564, 0.2712, 0.7314], ["O", 0.6945, 0.4921, 0.7798], ["O", 0.3053, 0.7292, 0.9008], ["O", 0.9957, 0.5032, 0.6648], ["O", 0.2472, 0.4201, 0.7204], ["O", 0.3406, 0.0036, 0.9118], ["O", 0.3041, 0.6437, 0.7651], ["O", 0.9053, 0.881, 0.9133], ["O", 0.4667, 0.1096, 0.8545], ["Hf", 0.8246, 0.4825, 0.9321], ["O", 0.9467, 0.1368, 0.7888], ["Mg", 0.3299, 0.12, 0.8231], ["O", 0.4858, 0.1694, 0.7897], ["O", 0.6727, 0.8319, 0.6695], ["Hf", 0.99, 0.0055, 0.8127], ["O", 0.5414, 0.7152, 0.7246], ["O", 0.1699, 0.3339, 0.9613], ["Mg", 0.1671, 0.6692, 0.9372], ["O", 0.1811, 0.1495, 0.9096], ["O", 0.6639, 0.3342, 0.6661], ["Mg", 0.9328, 0.775, 0.7519], ["Mg", 0.2332, 0.3681, 0.8157], ["Hf", 0.6764, 0.6391, 0.6995], ["Mg", 0.5666, 0.0473, 0.8237], ["O", 0.8312, 0.6749, 0.666], ["O", 0.1851, 0.9284, 0.8421], ["O", 0.7089, 0.0203, 0.7269], ["Hf", 0.6852, 0.6269, 0.8119], ["Hf", 0.9003, 0.2787, 0.8182], ["O", 0.4872, 0.3213, 0.9085], ["Hf", 0.6723, 0.8548, 0.757], ["O", 0.9783, 0.381, 0.7291], ["O", 0.4689, 0.8597, 0.8459], ["Mg", 0.6517, 0.3383, 0.81], ["O", 0.3415, 0.551, 0.8384], ["Hf", 0.8722, 0.0225, 0.6977], ["O", 0.3402, 0.1672, 0.9609], ["Mg", 0.4078, 0.5399, 0.7507], ["O", 0.8427, 0.1622, 0.9632], ["Hf", 0.3155, 0.898, 0.8715], ["O", 0.6608, 0.8432, 0.9627], ["O", 0.1747, 0.1764, 0.832], ["Mg", 0.623, 0.3413, 0.8724], ["Hf", 0.2348, 0.7813, 0.7483], ["O", 0.9942, 0.0046, 0.6659], ["Mg", 0.6754, 0.9025, 0.8626], ["O", 0.2935, 0.8439, 0.794], ["Hf", 0.5132, 0.1677, 0.9325], ["O", 0.3272, 0.6767, 0.962], ["O", 0.5059, 0.5026, 0.6664], ["Mg", 0.5752, 0.0826, 0.7554], ["O", 0.8132, 0.8249, 0.786], ["O", 0.148, 0.6534, 0.713], ["O", 0.3181, 0.4645, 0.8969], ["O", 0.7854, 0.2948, 0.784], ["Hf", 0.8197, 0.9928, 0.9332], ["O", 0.9927, 0.4933, 0.9628], ["O", 0.9333, 0.1731, 0.9071], ["O", 0.1179, 0.8737, 0.7269], ["Mg", 0.4859, 0.8196, 0.9358], ["Hf", 0.3922, 0.7249, 0.8073], ["O", 0.8293, 0.1569, 0.6685], ["Hf", 0.1395, 0.4908, 0.692], ["O", 0.3315, 0.1717, 0.6648], ["O", 0.4775, 0.4805, 0.9616], ["O", 0.2828, 0.3348, 0.7733], ["O", 0.3259, 0.6562, 0.6679], ["Hf", 0.8832, 0.7583, 0.8765], ["O", 0.1576, 0.8299, 0.9612], ["Mg", 0.0647, 0.1589, 0.8748], ["O", 0.0809, 0.8014, 0.8958], ["Hf", 0.0934, 0.7564, 0.8133], ["O", 0.7623, 0.0934, 0.8414], ["O", 0.8301, 0.5985, 0.7222], ["O", 0.0109, 0.6505, 0.772], ["O", 0.4112, 0.9312, 0.7268], ["Mg", 0.3134, 0.0041, 0.6932], ["Hf", 0.3504, 0.3312, 0.6941], ["Mg", 0.4922, 0.8349, 0.6936], ["O", 0.5372, 0.6614, 0.7885], ["O", 0.6661, 0.3336, 0.9631], ["Hf", 0.1236, 0.9577, 0.9287], ["O", 0.7831, 0.3486, 0.8445], ["Hf", 0.8372, 0.4416, 0.7487], ["O", 0.7066, 0.2736, 0.9089], ["Mg", 0.8425, 0.2558, 0.8804], ["O", 0.5026, 0.0059, 0.6685], ["O", 0.0194, 0.4838, 0.9076], ["Mg", 0.4981, 0.3042, 0.7529], ["Mg", 0.0032, 0.3254, 0.9397], ["O", 0.5618, 0.433, 0.8374], ["O", 0.3398, 0.1775, 0.7232], ["O", 0.5749, 0.9309, 0.7858], ["Mg", 0.0112, 0.7084, 0.6914], ["O", 0.0329, 0.127, 0.7287], ["O", 0.9178, 0.9565, 0.8558], ["Mg", 0.4811, 0.5264, 0.8659], ["O", 0.1747, 0.6706, 0.8432], ["O", 0.1825, 0.3405, 0.6656], ["Hf", 0.3328, 0.3426, 0.9308], ["O", 0.1012, 0.9457, 0.7855], ["Mg", 0.1649, 0.0591, 0.7454], ["Hf", 0.1911, 0.5382, 0.8751], ["O", 0.6471, 0.9228, 0.9063], ["O", 0.0878, 0.4096, 0.7953], ["O", 0.0456, 0.3358, 0.8564], ["O", 0.775, 0.5573, 0.8949], ["O", 0.0007, 0.9988, 0.9628], ["O", 0.817, 0.8365, 0.7235], ["Hf", 0.0898, 0.307, 0.7562], ["O", 0.8347, 0.636, 0.9609], ["O", 0.6643, 0.7083, 0.8558], ["O", 0.5207, 0.4622, 0.7238]]}, "definitions": "The barrier for holes is the channel's valence edge less the insulator's, and that for electrons is the insulator's conduction edge less the channel's. By our own rule, the glass's valence edge passes over one filled level for every 20 anions, which in oxides usually puts it 0.2 to 0.7 eV under the highest, and with nitrogen can put it further. Its conduction edge passes over up to as many empty levels that are spread over fewer than ten atoms.", "run_times": ["r²SCAN and HSE06 on the channel's crystal (8 atoms): 8 s on 16 vCPUs (Intel Xeon).", "melt, quench and vibrations of the glass with PET-MAD, 6 runs (110 atoms): 1,648 to 2,528 s each on 4 vCPUs (AMD EPYC).", "r²SCAN relaxation of the glass in the DFT code, 6 runs (110 atoms): 123 to 495 s each on 16 vCPUs (AMD EPYC, Intel Xeon).", "levels of the glass in the DFT code, once with HSE06 and twice with dielectric-dependent PBE0, 6 runs (110 atoms): 381 to 506 s each on 16 vCPUs (AMD EPYC).", "melt and quench of the insulator on the channel with PET-MAD, 10 runs (285 atoms): 693 to 1,690 s each on 16 vCPUs (AMD EPYC, Intel Xeon).", "r²SCAN relaxation of the stack in the DFT code, 10 runs (381 atoms): 191 to 573 s each on 16 vCPUs (AMD EPYC, Intel Xeon)."]}